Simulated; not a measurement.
{"formula": "La3Bi3O11", "space_group": "Pn-3", "property": "band gap", "method": {"name": "HSE06, without phonons or spin–orbit coupling", "program": "dft", "known_error": "In our tests HSE06 closed several narrow gaps, of up to 0.3 eV, and an optical one of 0.75 eV. A zero can also be false where the real crystal has a lower symmetry."}, "notes": ["The calculation keeps the crystal's symmetry, so it could miss a gap that needs orbitals or charges to order, or atoms to pair."], "caution": "The crystal's structure or ground state is in some doubt; see the notes after the results.", "structure": {"origin_choice": 2, "cell": {"a": 10.058}, "sites": [["La", "4b", 0, 0, 0], ["La", "8e", 0.3781, 0.3781, 0.3781], ["Bi", "12g", 0.0841, 0.75, 0.25], ["O", "8e", 0.147, 0.147, 0.147], ["O", "12f", 0.6145, 0.25, 0.25], ["O", "24h", 0.0333, 0.0651, 0.7525]], "relaxed_in": "r²SCAN", "starting_structure": "a calculated one from the Materials Project"}, "values": {"band_gap_eV": 0.0, "band_gap_with_spin_orbit_eV": null}, "ground_state": {"method": "r²SCAN", "program": "dft", "energy_above_hull_meV_per_atom": 92, "band_gap_eV": 0.0, "band_gap_with_spin_orbit_eV": 0.0, "magnetic_order": "none"}, "notes_on_the_results": {"notes": ["HSE06 with spin–orbit coupling wasn't run, since it would probably need more memory than a run is given here.", "The remaining notes are on the crystal's structure and ground state.", "The ground state's Fermi level lies about 1.3 eV above a gap of about 0.6 eV, with 8 electrons between them for every 68 atoms.", "By the formula's charges, its Bi has a partly filled s shell, so in the real crystal those ions may split into two valences and open a gap. In our tests BaBiO₃, SrBiO₃ and BiO₂ were metals with one Bi site, but had gaps in lower forms with two."]}, "run_times": {"this_property": ["HSE06 single point with band energies (68 atoms, 2×2×2 k-mesh, bands at 4 k-points): 6.4 min on 32 vCPUs (AMD EPYC)."]}}